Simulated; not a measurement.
{"formula": "Ca2Rh5ZnB2", "space_group": "P4/mbm", "property": "orbital make-up of the electronic states", "method": {"name": "r²SCAN, with Löwdin's projections of the states", "program": "our DFT code", "known_error": "In our tests on 61 crystals, our DFT code and VASP agreed within 0.05 eV on a centre and 1 point on a share nine times in ten, but another choice of orbitals often changes a share by 10 to 60% of itself, and typically moves a centre by 0.1 eV, or by 0.3 for an early metal's d and 0.7 for a metal's p."}, "notes": ["Our DFT code projects the states on free atoms' orbitals, made orthogonal by Löwdin's method, and our own script averages over energy, so counts and shares are approximate.", "A shell's centre is the mean energy of the middle 80% of its filled states, over all its element's atoms, and its marks are the means around their 10% and 90% points. Its count includes its share of the bonds, so a formally empty shell has one too.", "In our tests against measurement (in arXiv:1505.05245 and arXiv:2007.11150), r²SCAN put the d states of Zn and Cd 1.6 to 3.2 eV too high.", "Energies are from the Fermi level, and states are counted down to −12 eV, or −17 for Zn 3d and B 2p. A shell may have gaps between its marks, so its centre is a mean and needn't be a level. Weight in a distant band can pull a mark far out, and the centre too.", "Densities of states are of both spins, and are converged to about 5%, except beside narrow peaks and in dips. Those at the Fermi level are averaged over about 0.1 eV, so beside a steep edge they take in its tail.", "The rest of the states lies in shells that aren't named, such as most elements' outer s, or in no orbital, as between the atoms. Most metals' empty p shells aren't projected on, so their neighbours' counts and shares take in part of that weight.", "The empty d shell of Ca is projected on for the shares, and not for the counts.", "The d shell of Ca is wide enough to take in part of the neighbours' states, so its weight at the Fermi level can be too high."], "values": {"filled_shells": {"Rh 4d": {"electrons_per_atom": 8.5, "centre_eV": -2.49, "lower_mark_eV": -4.9, "upper_mark_eV": -1.0}, "Zn 3d": {"electrons_per_atom": 10.0, "centre_eV": -6.77, "lower_mark_eV": -7.0, "upper_mark_eV": -6.4}, "B 2p": {"electrons_per_atom": 2.4, "centre_eV": -4.03, "lower_mark_eV": -5.8, "upper_mark_eV": -1.2}}, "states_at_the_fermi_level_per_eV_per_atom": 0.33, "mean_states_per_eV_per_atom_in_ranges_from_the_fermi_level": {"−1.5 to 0 eV": 0.87, "−0.3 to 0 eV": 0.36, "0 to 0.3 eV": 0.33, "0 to 1.5 eV": 0.27}, "shares_at_the_fermi_level_percent": {"Rh 4d": 57, "B 2p": 13, "Ca 3d": 8, "Zn 3d": 1, "the rest": 22}, "states_at_the_fermi_level_per_eV_per_atom_of_its_element": {"Ca 3d": 0.12, "Rh 4d": 0.37, "Zn 3d": 0.017, "B 2p": 0.21}}, "structure": {"cell": {"a": 9.634, "c": 2.981}, "sites": [["Ca", "4g", 0.1765, 0.6765, 0], ["Rh", "2c", 0, 0.5, 0.5], ["Rh", "8j", 0.0692, 0.2207, 0.5], ["Zn", "2a", 0, 0, 0], ["B", "4g", 0.3755, 0.8755, 0]], "relaxed_in": "r²SCAN", "starting_structure": "a calculated one from the Alexandria database"}, "ground_state": {"method": "r²SCAN", "program": "our DFT code", "energy_above_hull_meV_per_atom": 13, "magnetic_order": "none"}, "notes_on_the_results": {"notes": ["Within 1.5 eV of the Fermi level the density of states, per eV and atom and averaged over about 0.1 eV, is highest (1.66) at −1.30 eV. Within 1.5 eV of the Fermi level it is lowest (0.20) at +1.30 eV."]}, "run_times": {"this_property": ["Our DFT code, r²SCAN single point with density of states, 2 runs (20 atoms, 192 k-points, 1,078-point k-mesh for the density of states): 65 to 71 s each on 16 vCPUs (Intel Xeon).", "Of these, the runs added for the analysis of the shells (methods run: r²SCAN) used 17 vCPU-minutes.", "Of these, the runs added for the analysis of the Fermi level (methods run: r²SCAN) used 19 vCPU-minutes.", "A calculation may also rest on runs that weren't added for it."]}}